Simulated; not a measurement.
{"formula": "SrCo2GeN", "space_group": "Cmcm", "property": "magnetic moments under pressure", "method": {"name": "r²SCAN, from cells of slightly less and more volume with the shape and atoms relaxed, at 0 K", "program": "dft", "known_error": "In our tests of r²SCAN on three strongly magnetic metals, the net moment's fall with pressure was within 12% of the measured one in two of them, but three times too small in YFe₂, and in 29 crystals whose d ln m/d ln V was 1 or more, another meta-GGA found no magnetic order in half, and typically differed by a factor of two in the rest."}, "notes": ["The remaining notes are on the crystal's structure and ground state.", "r²SCAN can give a metal moments that are too large, or that the real one lacks, and can choose the wrong order.", "r²SCAN puts the magnetic metals Cr, Fe and Co too low in energy beside many of their compounds, so this crystal's energy above the hull may be too high."], "structure": {"cell": {"a": 3.903, "b": 10.912, "c": 6.89}, "sites": [["Sr", "4c", 0, 0.449, 0.25], ["Co", "8f", 0, 0.1574, 0.0575], ["Ge", "4c", 0, 0.7279, 0.25], ["N", "4a", 0, 0, 0]], "relaxed_in": "r²SCAN", "starting_structure": "a calculated one from the Alexandria database"}, "values": {"log_moment_slope_with_log_volume": 2.05, "hydrostatic_bulk_modulus_GPa": 108}, "ground_state": {"method": "r²SCAN", "program": "dft", "energy_above_hull_meV_per_atom": 38, "magnetic_order": "antiferromagnetic"}, "notes_on_the_results": {"notes": ["With 2% less and more volume (steps of 0.02 in ln V), and the shape and atoms relaxed, in the same magnetic order, the pressure changes by +2.26 and −2.05 GPa, which is a bulk modulus of 108 GPa. Each 1% of volume changes a by 0.35%, b by 0.32% and c by 0.33%.", "The integral of the spin density's size, which is 0.63 μB per atom, changes by −4.16% when squeezed and by +4.02% when stretched, so d ln m/d ln V is 2.05."]}, "run_times": {"this_property": ["r²SCAN relaxation in a fixed cell, 6 runs (20 atoms, 324 k-points, spin-polarised): from 41 s (1 step) to 1.9 min (5 steps) on 16 vCPUs (Intel Xeon), summing to 8.1 min."]}}